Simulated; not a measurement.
{"step": "Ni(CH2CHCH2)* → Ni(CH2CHCH)* + H*", "face": "NiSi(111)", "about": "Part of a network of reactions for the thermal atomic layer deposition of NiSi on itself. The slab was cut from the crystal at rev-vdW-DF2's lattice (a = 5.156, b = 3.364, c = 5.600 Å), and is 8.2 Å thick, with its lowest 57% of atoms held and Ni and Si outermost. In rev-vdW-DF2 it had the lowest surface energy, by only 1 to 3%, of 39 endings of 9 low-index faces that aren't polar, each in its smallest cell, at chemical potentials midway between those of the film's equilibria with its two neighbouring solids. In rev-vdW-DF2's tests of this slab with Cl, CO and an adatom, a finer k-mesh than the energies' moved an energy of adsorption by up to 0.01 eV (0.8%), a wider cell (where the site was the same) by 0.009 eV (0.7%), and more held layers by 0.03 eV (2.3%), where the percentages are of those energies' mean size.", "method": "Plane-wave PAW DFT in our DFT code. rev-vdW-DF2 made the structures and vibrations, from starts that learned potentials proposed, and r²SCAN+rVV10, optB88-vdW and RPBE are single points on those structures. optB88-vdW is close kin to rev-vdW-DF2, so their agreement shows little, and RPBE has no dispersion, so it binds large fragments too weakly. A star marks what is adsorbed. Each fragment is alone in its cell on a clean face, where a film that grows is crowded and rough. Energies are electronic, with no zero-point energy unless they say so. The slab is Ni42Si48, with its lowest 51 atoms held, in a cell of 1.16 nm² by 25 Å, with a dipole correction. Its k-mesh is 2×2 shifted for structures and 3×3 shifted for energies, which are extrapolated from a Gaussian smearing of 0.2 eV. Each energy had a search for lower electronic states. rev-vdW-DF2's also tested for a magnet, and the other methods have spin only where it found one. Wavenumbers are with the slab held still, so by the reduced mass the stretch of a bond to one of its atoms is too low, by up to about half where that atom is much the lighter. Reactants and products are each at their lowest found, and apart, from runs that aren't among those timed here. Atoms count as bonded within 1.22 times the sum of their covalent radii plus 0.1 Å, and hollows of different stacking aren't told apart.", "search": "The learned potential PET-MAD began 18 scans and 40 guesses with the bonds half made, and refined the lowest, which it also tried at 24 other places. Another learned potential climbed from 32 copies of the lowest tops. DFT tried 3 of the lowest paths, and a lower one may exist. Moves between sites and conformers are taken to be faster than the step. One calculator jumped between all these structures, which is the likely cause of any warning on its trajectory's energy.", "known_errors": ["Against 15 barriers of small molecules on Ru, Rh, Ir and NiAl, derived from measurements (three are those of functionals that match molecular beams, one of them RPBE), the mean absolute error was 0.41 eV (46% of the mean size) in rev-vdW-DF2, 0.50 (55%) in r²SCAN+rVV10, 0.35 (39%) in optB88-vdW and 0.16 (18%) in RPBE. On average rev-vdW-DF2 put the 7 from the gas 0.56 eV (77%) too low, the 5 splittings on the surface 0.29 eV (31%) too low and the 3 recombinations 0.28 eV (22%) too high. In rev-vdW-DF2, 29 differences between them of over 0.2 eV (0.87 on average) were 58% off, and 86% had the right sign. So rev-vdW-DF2 missed our pass mark (0.2 eV and 25%, with differences under 50% off and 85% right in sign). RPBE met it. Trends between faces are barely tested. No measured case had a halogen, a precursor or a large ligand, or was on Mo or a silicide.", "In all 26 whole reactions that were checked against tabulated enthalpies (of metal halides, carbonyls and RuO₄), all four methods put the way from the gaseous precursor to the film too far uphill, by a mean 1.6 to 1.9 eV a molecule (47% to 57% of the mean size). Their spread doesn't show this error, and how it's shared among the steps is unknown.", "A random 162 steps were searched again on PET-MAD alone, about three times as hard and from another seed. In rev-vdW-DF2 its top was over 0.1 eV lower (about 14% of a typical barrier) in 24, and that much higher in 11. Only 10 of the lower ones were converged saddles that lead to the products, and those were at most 0.5 eV lower.", "As a test of the program alone, VASP made r²SCAN+rVV10 single points on the same structures for 1099 steps of smaller fragments without spin. Its barriers differed from our DFT code's by a mean 0.004 eV (0.6% of their mean size), and by at most 0.03."], "outcome": "The top is a saddle that was converged on DFT's forces, with a negative curvature along its mode. DFT relaxations from its two sides gave the structures before and after it. Those could stop at 0.05 eV/Å, so either may be a shelf and no true minimum.", "top_above_the_reactants_eV": {"rev-vdW-DF2": 1.23, "r²SCAN+rVV10": 1.22, "optB88-vdW": 1.3, "RPBE": 1.38, "range": "0.16 eV, 12% of their mean size (0.08 eV without RPBE)"}, "reaction_energy_eV": {"rev-vdW-DF2": -0.17, "r²SCAN+rVV10": -0.31, "optB88-vdW": -0.14, "RPBE": -0.03, "range": "0.28 eV, 172% of their mean size (0.17 eV without RPBE)", "signs": "too near zero to tell"}, "rates": {"about": "By transition-state theory, at kT/h over the highest in free energy of the top and the two sides, with no tunnelling, diffusion or count of equivalent paths. Where two fragments meet, a constant is per site, and is to be multiplied by both coverages. The adsorbate's atoms vibrate harmonically on a rigid slab, with imaginary modes and those under 50 cm⁻¹ raised to that, which understates the entropy of what is loosely bound.", "°C": [200, 300, 400], "forward": {"rev-vdW-DF2_zero_point_change_to_the_top_eV": -0.16, "rev-vdW-DF2_prefactor_over_the_top_at_300_°C_per_s": "6.0e+12", "log10_rate_constant_per_s": {"rev-vdW-DF2": [1.3, 3.3, 4.8], "r²SCAN+rVV10": [1.5, 3.5, 4.9], "optB88-vdW": [0.5, 2.7, 4.3], "RPBE": [-0.3, 2.1, 3.7], "range": [1.8, 1.4, 1.2], "range_without_RPBE": [1.0, 0.8, 0.6]}}, "backward": {"rev-vdW-DF2_zero_point_change_to_the_top_eV": -0.06, "rev-vdW-DF2_prefactor_over_the_top_at_300_°C_per_s": "2.2e+13", "log10_rate_constant_per_s": {"rev-vdW-DF2": [-1.0, 1.6, 3.4], "r²SCAN+rVV10": [-2.4, 0.4, 2.4], "optB88-vdW": [-1.4, 1.2, 3.1], "RPBE": [-1.1, 1.5, 3.3], "range": [1.4, 1.2, 1.0], "range_without_RPBE": [1.4, 1.2, 1.0]}}}, "in_rev-vdW-DF2": {"apart": {"Ni(CH2CHCH2)*": "Ni to 1 Ni and 3 Si; C to 1 Si", "Ni(CH2CHCH)*": "Ni to 2 Ni and 3 Si; C to 1 Si (×2)", "H*": "H to 1 Si"}, "along_the_path": {"before": {"eV_against_the_top_on_the_structures_mesh": -1.27, "parting_C7–H8_Å": 1.09, "bonded": "Ni to 2 Ni and 3 Si; C to 1 Si"}, "top": {"eV_against_the_top_on_the_structures_mesh": 0.0, "parting_C7–H8_Å": 1.75, "bonded": "Ni to 3 Ni and 3 Si; C to 1 Si"}, "after": {"eV_against_the_top_on_the_structures_mesh": -0.29, "parting_C7–H8_Å": 2.64, "bonded": "Ni to 3 Ni and 3 Si; C to 1 Si (×2); H to 1 Si"}}, "at_the_top": {"bonds_to_the_slab_Å": {"Ni1–Si(s)": [2.25, 2.27, 2.28], "Ni1–Ni(s)": [2.49, 2.7, 2.73], "C2–Si(s)": [1.96]}, "own_bonds_Å": {"C2–H3": 1.1, "C2–H4": 1.11, "C2–C5": 1.49, "C5–H6": 1.1, "Ni1–C7": 1.91, "C5–C7": 1.35, "Ni1–H8": 1.53, "C7–H9": 1.09}, "bader_charge_e": -0.96, "bader_charges_e": {"Ni1": -0.16, "C2": -0.59, "H3": 0.02, "H4": 0.03, "C5": -0.02, "H6": 0.03, "C7": -0.22, "H8": -0.09, "H9": 0.05}, "work_function_eV": {"clean": 4.92, "with_it": 4.6}, "d_band_centre_of_the_bonded_atoms_when_clean_eV": -2.14, "largest_move_of_a_slab_atom_Å": 0.23, "wavenumbers_cm-1": "866i 97 125 140 178 212 223 352 419 466 528 585 695 719 883 948 1076 1086 1171 1253 1380 1518 1762 2887 2977 3001 3051", "structure_Å": "Ni1 0.00 0.00 0.47; C2 1.81 2.52 1.86; H3 2.13 3.49 2.27; H4 2.58 1.78 2.17; C5 0.49 2.10 2.42; H6 0.06 2.75 3.19; C7 -0.22 1.00 2.09; H8 0.93 -0.25 1.65; H9 -1.11 0.73 2.66; Ni(s) 0.67 -1.68 -1.57; Ni(s) 1.22 0.97 -1.47; Si(s) -0.81 1.83 -0.63; Si(s) -1.23 -1.80 -0.15; Ni(s) -2.59 0.14 -0.27; Si(s) 2.09 -0.72 0.03; Si(s) 2.18 2.56 -0.06"}}, "run_times": ["a search for a fragment's poses with the learned potential PET-MAD (99 atoms): 912 s on 16 vCPUs (AMD EPYC).", "a search for a step's saddles with the learned potential PET-MAD (99 atoms): 1,136 s on 16 vCPUs (AMD EPYC).", "rev-vdW-DF2 search for a saddle and its ends in our DFT code, with the learned potential PET-MAD choosing the steps, 2 runs (99 atoms): 657 to 741 s each on 16 vCPUs (AMD EPYC).", "rev-vdW-DF2 relaxation of a slab in our DFT code (90 atoms): 40 s on 16 vCPUs (AMD EPYC).", "rev-vdW-DF2 single point on a slab in our DFT code, with a search for lower electronic states, 3 runs (90 to 99 atoms): 27 to 255 s each on 16 vCPUs (AMD EPYC).", "r²SCAN+rVV10 single point on a slab in our DFT code, with a search for lower electronic states, 2 runs (90 to 99 atoms): 126 to 239 s each on 16 vCPUs (AMD EPYC).", "optB88-vdW single point on a slab in our DFT code, with a search for lower electronic states, 2 runs (90 to 99 atoms): 44 to 64 s each on 16 vCPUs (AMD EPYC).", "RPBE single point on a slab in our DFT code, with a search for lower electronic states, 2 runs (90 to 99 atoms): 29 to 69 s each on 16 vCPUs (AMD EPYC).", "searches for saddles and their ends with a learned potential, and not DFT (99 atoms): 23 s on one shared H100.", "rev-vdW-DF2 force constants of an adsorbate by finite differences in our DFT code, 2 runs (99 atoms): 405 to 456 s each on 16 vCPUs (AMD EPYC)."]}